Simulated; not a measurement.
{"formula": "Tl2HfSe3", "space_group": "P2_1/m", "property": "electric field gradients and quadrupole couplings", "method": {"name": "r²SCAN+rVV10", "program": "dft", "known_error": "In our tests on 74 crystals, 83 quadrupole couplings of various elements lay typically 10% from the measured ones, and within 25% four times in five, though small ones can be far off."}, "notes": ["The gradients are for atoms at rest. Vzz is the tensor's principal value of largest size. A coupling is the size of eQVzz/h, for the isotope's tabulated quadrupole moment Q (Stone, IAEA, INDC(NDS)-0833, 2021). A site's number counts its element's sites in the structure's order.", "Spin–orbit coupling is left out, which can move the gradients at and beside Tl and Hf. In our tests it moved some heavy elements' by next to nothing, and Bi's in Bi₂Se₃ by over half.", "We haven't compared a gradient at Tl1 and Tl2 with measurement, so the known error doesn't cover it.", "The remaining notes are on the crystal's structure and ground state.", "Without spin–orbit coupling, a narrow gap in r²SCAN+rVV10 of a compound of Sb, Te, Hg or Tl can be too wide as well as too narrow.", "With spin–orbit coupling a gap in r²SCAN+rVV10 is usually too narrow, so it needn't be nearer the real one than the gap without."], "values": {"sites": {"Tl1": {"Vzz_1e21_V_per_m2": -11.4, "asymmetry": 0.3}, "Tl2": {"Vzz_1e21_V_per_m2": -7.95, "asymmetry": 0.6}, "Hf": {"Vzz_1e21_V_per_m2": -3.93, "asymmetry": 0.34, "Vzz_axis": "at 25° to its shortest bond (to Se)", "isotope": "177Hf", "quadrupole_coupling_size_MHz": 320, "highest_NQR_line_MHz": 67.7}, "Se1": {"Vzz_1e21_V_per_m2": 8.0, "asymmetry": 0.47}, "Se2": {"Vzz_1e21_V_per_m2": 2.47, "asymmetry": 0.23}, "Se3": {"Vzz_1e21_V_per_m2": -1.59, "asymmetry": 0.35}}}, "structure": {"cell": {"a": 8.146, "b": 3.882, "c": 10.623, "beta": 97.39}, "sites": [["Tl", "2e", 0.0639, 0.25, 0.1587], ["Tl", "2e", 0.7504, 0.25, 0.5038], ["Hf", "2e", 0.4101, 0.25, 0.8345], ["Se", "2e", 0.1307, 0.25, 0.69], ["Se", "2e", 0.4526, 0.25, 0.2891], ["Se", "2e", 0.6913, 0.25, 0.0139]], "relaxed_in": "r²SCAN+rVV10", "starting_structure": "a measured one from the Crystallography Open Database"}, "ground_state": {"method": "r²SCAN+rVV10", "program": "dft", "energy_above_hull_meV_per_atom": 0, "magnetic_order": "none"}, "run_times": {"this_property": ["r²SCAN+rVV10 single point with electric field gradients (12 atoms, 120 k-points): 10 s on 16 vCPUs (AMD EPYC)."]}}